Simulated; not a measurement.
{"material": "amorphous Al₆₇Hf₃₃ oxide", "nominal_atomic_percent": {"Al": 25.14, "Hf": 12.38, "O": 62.48}, "how_its_cells_were_made": "The learned potential PET-MAD-S 1.6 cooled 6 melts of about 100 atoms (starting temperature 3900 to 4400 K) at 87 to 97 K/ps, with its pressure corrected to DFT's, to 45% of their starting temperature, and then to 300 K in a few ps. VASP, in r²SCAN+rVV10 without spin, then relaxed each glass's atoms and volume at 0 K. Springs kept the hot anions from pairing. So fast a quench leaves more disorder than a real glass has, and the composition may really crystallise or unmix.", "cell": "Number 2 of 6. One cell's values scatter about the glass's.", "atoms_in_the_cell": {"Al": 26, "Hf": 12, "O": 63}, "structure": {"method": "A learned potential's quench, last relaxed in r²SCAN+rVV10 by our DFT code.", "cubic_cell_side_angstrom": 10.234, "positions_angstrom": {"Al": [[2.41, 1.13, 9.25], [4.22, 9.71, 4.9], [1.36, 8.47, 5.67], [5.96, 2.9, 5.31], [9.6, 2.04, 1.69], [9.82, 9.04, 8.16], [9.01, 6.57, 9.4], [6.0, 6.72, 9.64], [3.95, 2.19, 3.6], [8.46, 1.24, 9.37], [5.42, 1.64, 8.56], [10.16, 7.49, 3.39], [0.1, 1.24, 6.85], [4.21, 8.15, 7.12], [8.41, 1.09, 4.53], [0.23, 5.28, 1.62], [0.19, 5.29, 6.58], [5.65, 4.55, 2.35], [1.4, 1.41, 3.92], [5.39, 8.24, 2.25], [7.25, 8.76, 4.2], [6.58, 3.94, 10.06], [8.58, 7.14, 5.86], [7.79, 6.09, 2.02], [2.38, 4.35, 4.82], [3.83, 3.07, 0.68]], "Hf": [[7.86, 3.95, 7.3], [1.54, 9.2, 1.89], [2.03, 6.51, 9.07], [4.55, 4.56, 7.61], [5.24, 5.95, 4.9], [8.99, 4.1, 4.04], [6.37, 1.23, 2.22], [6.95, 9.5, 7.33], [0.72, 3.51, 8.95], [3.23, 6.41, 2.14], [3.93, 8.97, 10.02], [8.13, 9.17, 1.05]], "O": [[3.04, 0.68, 4.28], [8.42, 2.25, 3.14], [6.37, 3.1, 1.43], [6.15, 4.58, 6.08], [5.56, 1.48, 4.21], [2.33, 2.94, 3.73], [1.54, 5.02, 7.71], [0.7, 0.9, 2.36], [9.88, 8.42, 1.81], [10.16, 3.68, 2.31], [5.16, 6.47, 2.93], [2.95, 8.25, 8.38], [7.23, 7.76, 2.38], [4.98, 3.14, 9.49], [9.88, 2.29, 10.14], [0.38, 7.0, 6.04], [0.63, 4.42, 5.07], [0.68, 9.62, 6.86], [9.01, 5.74, 0.73], [3.41, 3.87, 6.16], [1.19, 5.06, 0.11], [3.5, 8.62, 2.31], [9.76, 3.06, 7.23], [3.17, 5.79, 4.18], [8.93, 8.14, 4.47], [7.54, 10.11, 5.52], [5.51, 8.14, 8.48], [9.29, 5.95, 3.12], [3.89, 5.67, 9.13], [4.91, 7.42, 0.66], [8.87, 0.61, 7.66], [6.46, 5.44, 0.85], [10.22, 1.32, 5.03], [5.62, 2.49, 7.06], [4.42, 6.42, 6.66], [7.17, 4.9, 3.29], [4.99, 3.8, 3.93], [2.33, 7.58, 0.54], [7.62, 2.9, 9.06], [9.29, 9.76, 9.72], [3.12, 8.5, 5.68], [4.06, 0.61, 8.96], [0.2, 7.52, 8.93], [9.26, 5.21, 8.27], [8.43, 8.09, 7.38], [2.19, 10.12, 0.21], [7.79, 2.75, 5.42], [5.09, 9.65, 6.5], [6.49, 5.18, 8.6], [5.47, 9.04, 3.86], [1.42, 1.7, 7.95], [8.06, 1.06, 0.95], [1.27, 6.46, 2.53], [3.95, 4.57, 1.57], [7.81, 10.13, 3.1], [6.76, 7.33, 5.36], [1.15, 8.74, 3.92], [2.4, 2.73, 10.0], [4.24, 1.8, 1.88], [7.62, 7.59, 9.92], [5.87, 9.74, 1.19], [6.72, 0.52, 8.89], [8.67, 5.34, 5.86]]}}, "density": {"method": "The volume that VASP's r²SCAN+rVV10 gave after the learned potential's quench.", "known_error": "It was 4% from the measured density (root mean square) in 45 oxide glasses and dense films.", "g_per_cm3": 5.97}, "thermal_conductivity": {"method": "Calculated by the harmonic theory of Allen and Feldman, in r²SCAN+rVV10 without spin, by our plane-wave PAW DFT code. That relaxed the cell's atoms again at its volume, to 0.003 eV/Å, and found its force constants by perturbation theory, at 500 eV and Γ. They were interpolated to 4×4×4 wavevectors, with the long-ranged forces of the Born charges. A mode's diffusivity sums its couplings to the others by the heat flux, and we gave that sum's delta function a Gaussian's standard deviation of 1.4 meV, which is four spacings of the lower half of the modes. The modes have Bose–Einstein statistics, and the structure is frozen at every temperature. Anharmonicity, the long free paths of sound waves, any electrons' heat and a film's interfaces are left out.", "known_error": "It usually reads low, and it failed its check on films. For about 55 bulk oxide glasses at room temperature, it gave a median 0.8 of the measured value, and 0.65 to 1.1 for eight in ten. About a quarter of those were measured as diffusivities, which we multiplied by our own heat capacities. For 19 oxide and nitride films the median was 0.8 too, but that range was 0.5 to 1.6, and it predicted the changes between one laboratory's films no better than assuming none. In–Zn and In–Ga–Zn oxides read 0.45 to 0.75, and no oxide of Hf or Zr could be checked. Other temperatures are nearly unchecked, and the cold values can be much lower still, as Si₃N₄'s was at 100 K.", "at_300_k_w_per_m_k": 1.11, "along_x_y_and_z_at_300_k_w_per_m_k": [1.16, 1.01, 1.15], "by_temperature_w_per_m_k": {"100 K": 0.388, "150 K": 0.628, "200 K": 0.831, "250 K": 0.988, "300 K": 1.11, "400 K": 1.26, "500 K": 1.35, "600 K": 1.4}}, "dielectric_response": {"method": "Perturbation theory in r²SCAN+rVV10 by our DFT code, on a shifted 2×2×2 mesh, with the ions' part from the harmonic modes at Γ. One soft mode can dominate that part in a cell.", "known_error": "These weren't themselves checked against measurements. In 356 oxide cells both constants were a median 2% above those of a method in VASP, whose static constant erred by about 25% against measured oxides. That one was 1.6 to 1.8 times too high for five of nine films with much La or Zr, and only 0.4 to 0.6 of the four highest measured constants, those of Nb₂O₅, SrTa₂O₆, LaLuO₃ and a bismuth borate.", "electronic_dielectric_constant": 3.52, "static_dielectric_constant": 13.5, "mean_born_charges_e": {"Al": 2.94, "Hf": 4.69, "O": -2.11}}, "run_times": ["r²SCAN+rVV10 relaxation, perturbation theory with a field and Allen–Feldman sums in our DFT code (101 atoms): 399 s on 16 vCPUs (AMD EPYC)."]}